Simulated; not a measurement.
{"formula": "CsNp2F8", "space_group": "C2/m", "property": "orbital make-up of the electronic states", "method": {"name": "r²SCAN+U (U = 1 eV on Np), with Löwdin's projections of the states", "program": "dft", "known_error": "We haven't tested it with a U on an f shell, and without a U another choice of orbitals often changes a share by 10 to 60% of itself, and typically moves a centre by 0.1 eV, or by 0.3 for an early metal's d and 0.7 for a metal's p."}, "notes": ["The DFT code projects the states on free atoms' orbitals, made orthogonal by Löwdin's method, and our own script averages over energy, so counts and shares are approximate.", "A shell's centre is the mean energy of the middle 80% of its filled states, over all its element's atoms, and its marks are the means around their 10% and 90% points. Its count includes its share of the bonds, so a formally empty shell has one too.", "What a shell has below the lowest energy that is counted, as in the 2s bands of N, O and F, is left out, so its count can be short.", "Energies are from the Fermi level, and states are counted down to −12 eV, or −17 for Cs 5p. A shell may have gaps between its marks, so its centre is a mean and needn't be a level. Weight in a distant band can pull a mark far out, and the centre too.", "The U lowers the filled states of the shell that it acts on and raises the empty ones, so these figures depend on its size.", "In reality the 5f states of Np are much changed by spin–orbit coupling and by correlation, which are left out, so their figures are only a rough guide.", "Densities of states are of both spins, and are converged to about 5%, except beside narrow peaks and in dips. Those at the Fermi level are averaged over about 0.1 eV, so beside a steep edge they take in its tail.", "The empty d shell of Cs isn't projected on, though those of Ca, Sr and Ba are. So the other atoms' figures take in part of that weight, and can read up to about a fifth higher than they would beside one of those three.", "The rest of the states lies in shells that aren't named, such as most elements' outer s, or in no orbital, as between the atoms. Most metals' empty p shells aren't projected on, so their neighbours' counts and shares take in part of that weight.", "The d shell of Np is wide enough to take in part of the neighbours' states, so its weight in the filled states and at the Fermi level can be too high.", "These states are calculated without spin–orbit coupling, which would split Cs 5p.", "The remaining notes are on the crystal's structure and ground state.", "The ground state's moments on neptunium are the spins alone, without the orbital moments that spin–orbit coupling brings. The real moments on neptunium, and their order, may be quite different, or they may vanish.", "r²SCAN+U can choose the wrong magnetic order, or give one to a crystal that really has none."], "caution": "The crystal's structure or ground state is in some doubt; see the notes after the results.", "structure": {"cell": {"a": 7.266, "b": 11.243, "c": 4.523, "beta": 98.07}, "sites": [["Cs", "2a", 0, 0, 0], ["Np", "4h", 0, 0.3242, 0.5], ["F", "4g", 0, 0.2751, 0], ["F", "4i", 0.4064, 0, 0.2458], ["F", "8j", 0.1894, 0.1508, 0.5647]], "relaxed_in": "r²SCAN+U (U = 1 eV on Np)", "starting_structure": "a calculated one from the Alexandria database"}, "values": {"filled_shells": {"Cs 5p": {"electrons_per_atom": 5.9, "centre_eV": -7.62, "lower_mark_eV": -8.0, "upper_mark_eV": -5.5}, "Np 6d": {"electrons_per_atom": 1.0, "centre_eV": -6.27, "lower_mark_eV": -7.2, "upper_mark_eV": -5.3}, "Np 5f": {"electrons_per_atom": 3.8, "centre_eV": -1.39, "lower_mark_eV": -4.4, "upper_mark_eV": -0.4}, "F 2p": {"electrons_per_atom": 5.5, "centre_eV": -5.35, "lower_mark_eV": -6.6, "upper_mark_eV": -4.4}}, "states_at_the_fermi_level_per_eV_per_atom": 0.77, "mean_states_per_eV_per_atom_in_ranges_from_the_fermi_level": {"−1.5 to 0 eV": 0.43, "−0.3 to 0 eV": 0.31, "0 to 0.3 eV": 0.3, "0 to 1.5 eV": 0.06}, "shares_at_the_fermi_level_percent": {"Np 5f": 94, "F 2p": 5, "Np 6d": 1, "the rest": 1}, "states_at_the_fermi_level_per_eV_per_atom_of_its_element": {"Np 6d": 0.036, "Np 5f": 3.96, "F 2p": 0.05}}, "ground_state": {"method": "r²SCAN+U", "program": "dft", "energy_above_hull_meV_per_atom": 12, "magnetic_order": "ferromagnetic", "kind_of_order_is_decided_in_this_method": false}, "notes_on_the_results": {"notes": ["Within 1.5 eV of the Fermi level the density of states, per eV and atom and averaged over about 0.1 eV, is highest (1.36) at −1.30 eV. It stays above half of that from −1.43 to −1.02 eV. Unaveraged, it is under 0.002, as in a gap or a very light band, from about +0.12 to +1.62 eV.", "The remaining notes are on the crystal's structure and ground state.", "The magnetic order is undecided, since the lowest states are too close to rank with confidence.", "An order of the f orbitals strains the crystal by up to 0.2% and shifts atoms by up to 0.02 Å, which is averaged out in the structure that is given.", "The electrons with a U may settle in several states, and this is the lowest that a search found in this cell.", "The ground state's Fermi level lies about 0.1 eV above a gap of about 0.9 eV, with 1 electron between them for every 11 atoms, and about 0.1 eV below a gap of about 1.5 eV, with 1 hole between them for every 11 atoms.", "The crystal comes out as a metal with its U, which suits insulators: a U favours moments, and an order of charges or orbitals that would open a gap can be missed."]}, "run_times": {"this_property": ["r²SCAN+U single point with density of states (11 atoms, 288 k-points, 1,815-point k-mesh for the density of states, spin-polarised): 2.1 min on 16 vCPUs (AMD EPYC)."]}}